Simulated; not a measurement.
{"formula": "SbSiTe3", "space_group": "R-3", "property": "point defect", "of": {"defect": "Br on Te's site"}, "method": {"name": "DD-RSH-CAM supercell at one k-point, with the atoms held where r²SCAN+rVV10 left them after a search in PBEsol, and corrected for its size", "program": "VASP 6.6.1, with our DFT code for the band gap and the permittivities, our DFT code for the step to the valence-band top, and pydefect 0.10.1 for the correction", "known_error": "Seventeen donors' levels were 0.19 eV from measured ones on average, but the six deeper than 0.1 eV were 0.4 off and the worst 1.7. Any check of this hybrid's levels against measurement, here or in the notes, used r²SCAN's step from the supercell's highest filled level to the valence-band top. None was repeated with the hybrid's own step, which is used here. That step is calculated in our DFT code, and is taken to be the same in VASP."}, "notes": ["Charges from +1 to −1 were calculated, in a supercell of 50 atoms whose images lie 11.0 Å apart. There, at one mean-value k-point, away from Γ, VASP relaxed eight defect structures with PBEsol, and then, with r²SCAN+rVV10, the best at each charge that the defect held. A relaxation stops, often at its first step in the second functional, once it is predicted to gain under 4 meV more in the first or 8 meV in the second, and that gain is counted. One that runs out of steps may have up to 50 meV left. The size correction (after Kumagai and Oba) uses a static permittivity of 11 to 45 by axis.", "Only the nearest neighbours are listed, so longer bonds may be left out.", "The remaining notes are on the crystal's structure and ground state.", "Without spin–orbit coupling, a narrow gap in r²SCAN+rVV10 of a compound of Sb, Te, Hg or Tl can be too wide as well as too narrow.", "With spin–orbit coupling a gap in r²SCAN+rVV10 is usually too narrow, so it needn't be nearer the real one than the gap without."], "caution": "Some of these results are doubtful; see the notes after them.", "values": {"host_band_gap_eV": 0.88, "stable_charges": [1, -1], "further_charges_may_be_stable": true, "transition_levels": [{"charges": "+1/-1", "above_valence_band_eV": 0.74, "below_conduction_band_eV": 0.15}]}, "structure": {"cell": {"a": 7.204, "c": 21.642}, "sites": [["Sb", "6c", 0, 0, 0.1666], ["Si", "6c", 0, 0, 0.4468], ["Te", "18f", -0.0001, 0.3321, 0.5904]], "relaxed_in": "r²SCAN+rVV10", "starting_structure": "a calculated one from the Open Quantum Materials Database"}, "ground_state": {"method": "r²SCAN+rVV10", "program": "our DFT code", "energy_above_hull_meV_per_atom": 0, "magnetic_order": "none"}, "notes_on_the_results": {"notes": ["VASP then ran DD-RSH-CAM on four of the defect's structures and on the perfect cell, with the atoms held. Those are the states that were stable in r²SCAN or might become so, and the hybrid hasn't tested any other charge. The valence-band top is the perfect cell's highest level, moved by DD-RSH-CAM's own step from its k-point to the true top, and the gap of 0.9 eV is DD-RSH-CAM's by our DFT code. These values leave out spin–orbit coupling, which narrows the ground state's gap by 0.22 eV. The step from the perfect cell's highest filled level to the valence-band top is 0.35 eV, by two DD-RSH-CAM runs in our DFT code on r²SCAN+rVV10's structures: the perfect supercell at its one k-point, and the crystal's own cell on a k-mesh. Having only one k-point shifts that level, usually downwards through the exact exchange, and counting the step from it cancels that error. DD-RSH-CAM's share of exact exchange falls from 100% at short range to 6% at long range, which is the inverse of the crystal's electronic permittivity, and is half way between at 0.4 Å.", "As the Fermi level rises through the gap, the defect's charge goes from +1 to −1. (+1/−1) lies 0.74 eV above the valence-band top and 0.15 eV below the conduction-band bottom. It takes more than one electron at once, but there the charge 0 lies 0.07 eV higher, so near that a negative U isn't shown.", "Counting from the valence-band top, the study from r²SCAN+rVV10's energies, in HSE06's gap of 0.9 eV, has (+1/0) at 0.71 eV; (0/−1) unsettled at 0.82 eV. That puts (+1/0) 0.21 eV below HSE06's conduction-band bottom. That study's energy at a charge of 0 isn't plain r²SCAN's, whose self-interaction tends to spread a carrier. The trapped electron's energy is taken from its orbital, as calculated in the same structure without that carrier. Not all of that study's levels are settled.", "At a charge of +1, it has 1 Si at 2.31 Å, where Te had 1 Si at 2.52 Å, and lies 0.3 Å off the site. At a charge of −1, it has 2 Sb at 2.85 to 3.00 Å and 1 Si at 2.97 Å, where Te had 1 Si at 2.52 Å and 1 Sb at 3.10 Å, and lies 0.7 Å off the site, and 2 Si atoms have moved 0.8 Å off their sites."]}, "run_times": {"this_property": ["Our DFT code, r²SCAN DFPT permittivity and Born charges with their ground state (10 atoms, 5×5×5 k-mesh, further k-points of its own for the field's response): 3.4 min on 4 vCPUs (AMD EPYC 9R45).", "Our DFT code, RPA@r²SCAN dielectric matrix at one q-point with its ground state (10 atoms, 4 k-points, 1,353 empty bands, 150 eV screening cutoff): 47 s on 16 vCPUs (Intel Xeon).", "Our DFT code, DD-RSH-CAM single point (10 atoms, 4×4×4 k-mesh): 79 s on 16 vCPUs (Intel Xeon 6975P-C).", "Our DFT code, DD-RSH-CAM's screened stand-in single point with band energies (10 atoms, 4×4×4 k-mesh, bands at 2 k-points): 75 s on 16 vCPUs (AMD EPYC).", "Our DFT code, r²SCAN single point, 2 runs (10 atoms): 11 s (32 k-points) and 14 s (5×5×5 k-mesh) on 4 vCPUs (Intel Xeon).", "Our DFT code, r²SCAN single point with band energies, 5 runs (10 atoms): from 12 s (4×4×4 k-mesh, bands at 4 k-points) to 41 s (81 k-points, bands at 90 k-points) on 4 vCPUs (Intel Xeon), summing to 1.7 min.", "Our DFT code, HSE06 single point with band energies (10 atoms, 4×4×4 k-mesh, bands at 2 k-points): 79 s on 16 vCPUs (AMD EPYC).", "Our DFT code, r²SCAN DFPT Γ-point phonons, permittivity and Born charges with their ground state (10 atoms, 5×5×5 k-mesh, further k-points of its own for the field's response): 8.8 min on 4 vCPUs (Intel Xeon 6975P-C).", "pydefect, finite-size charge corrections, 20 runs: 2 to 5 s each on 4 vCPUs (AMD EPYC), summing to 46 s.", "Our DFT code, DD-RSH-CAM single point of the perfect supercell for the step to the valence-band top (50 atoms, 1 k-point): 27 s on 16 vCPUs (Intel Xeon).", "Our DFT code, DD-RSH-CAM single point with band edges for the step to the valence-band top (10 atoms, 100 k-points): 37 s on 16 vCPUs (Intel Xeon).", "Its runs, timed or not, include those on the perfect crystal, and the semilocal search for the defect's structures."]}}